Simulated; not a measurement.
{"title": "First ligand exchange, on hydroxylated rutile SnO₂(110), with 4.7 terminal OH and 4.7 bridging OH per nm²: Sn(OtBu)₄ binds at O–H and loses OtBu as tBuOH", "sort": "first ligand exchange", "process": "Steps of this sort occur in a precursor's half-cycle of atomic layer deposition. These molecules and this surface are one of many combinations that were calculated for comparison, and need not be a working process.", "equation": "O–H* + Sn(OtBu)₄ → O–Sn(OtBu)₃* + tBuOH", "notation": "A star marks what is bound to the surface. OtBu is tert-butoxo.", "surface": "hydroxylated rutile SnO₂(110), with 4.7 terminal OH and 4.7 bridging OH per nm²", "molecules": ["Sn(OtBu)₄, tetrakis(tert-butoxo)tin", "tBuOH, tert-butanol"], "series": [{"series": "on several surfaces: Sn(OtBu)₄ binds at X–H and loses OtBu as tBuOH", "what_changes": "the surface", "here": "hydroxylated rutile SnO₂(110), with 4.7 terminal OH and 4.7 bridging OH per nm²"}, {"series": "on hydroxylated rutile SnO₂(110), with 4.7 terminal OH and 4.7 bridging OH per nm²: SnL₄ binds at O–H and loses L as HL", "what_changes": "the ligand L", "here": "OtBu"}], "method": {"slab": "The slab was cut from the bulk crystal, with 4 trilayers, of which the lowest 2 are held. Water was split on it, at places that were sought with the learned potential PET-MAD and ranked in r²SCAN+rVV10. Its back has the same ending, which is held too. The cell has r²SCAN+rVV10's own lattice constants. Binding on this face changes with the number of layers. On the bare slab, split water is bound about 0.1 eV (6%) more weakly than with five or six. For this record DFT relaxed all but the 90 held atoms of the slab's 180 (Sn₄₈H₂₄O₁₀₈), in a periodic cell of 11.71 by 11.71 Å at 70° (1.29 nm²) that is 35 Å high.", "dft": "Plane-wave PAW DFT in our DFT code, with a cutoff of 540 eV (around which the plane waves fade out), the Γ point alone, Gaussian smearing of 0.01 eV and a dipole correction. Each gas is one molecule in a box, at the same cutoff. Structures were converged on r²SCAN+rVV10's own forces, to 0.03 eV/Å unless a doubt says otherwise, by our optimiser, in which a learned potential only chooses the next point. Each energy is then a single point with a search for lower electronic states, magnetic ones included. The values in HSE06-D3(BJ), rev-vdW-DF2 and RPBE are such single points on r²SCAN+rVV10's structures, and not those methods' own minima or saddles. RPBE has no dispersion term, so can put a state that dispersion binds, as it does a large adsorbed molecule, far too high.", "search": "Paths were searched with the potential PET-MAD (PET-MAD-S 1.6, learned from r²SCAN without spin), with D3(BJ) added. From 28 choices of reacting atoms it relaxed 269 poses with the bonds half made, tried to climb from 33 of them to saddles, and drove the bonds from 20 other starts, and found 23 paths, repeats included. The choices were of these sorts: at an OH bonded to one Sn, with that group's own hydrogen; at an OH bonded to two Sn, with that group's own hydrogen; at an OH bonded to two Sn, with the proton of a neighbour, an OH bonded to one Sn; at an OH bonded to one Sn, with the proton of a neighbour, an OH bonded to one Sn; at an OH bonded to one Sn, with the proton of a neighbour, an OH bonded to two Sn; at an OH bonded to two Sn, with the proton of a neighbour, an OH bonded to two Sn; at an OH bonded to two Sn, with that group's own hydrogen, from a start that also touches an OH bonded to one Sn; at an OH bonded to one Sn, with that group's own hydrogen, from a start that also touches an OH bonded to two Sn; and 3 more. A second learned potential made 192 further searches for saddles and relaxed 200 poses of the adsorbed gas. The path that is given began as the second potential's proposal. 8 of the lowest paths were then tried in DFT. The record gives one that runs downhill from the gas if there is one, and otherwise the lowest, preferring those without side reactions. A lower path, or another reaction altogether, may exist. Any barrier between the gas and the path's start wasn't searched for in DFT.", "warnings": "The optimiser's points go through the program's interface for dynamics, which can warn of a trajectory's energy whenever the search jumps to an unrelated structure. A real change of electronic state at a given structure shows against its single point, and is then listed as a doubt."}, "known_errors": ["This sort of step missed our check against measurements. Against 4 measured apparent activation energies, of silanes with silica's OH and of water with Al–CH₃, with zero-point terms added, r²SCAN+rVV10 was off by 0.27 eV on average (31% of their mean size), and too low in 2. On the same structures the error was 0.26 eV (30%) in HSE06-D3(BJ), 0.28 eV (33%) in rev-vdW-DF2, 0.48 eV (56%) in RPBE. Of 5 differences over 0.3 eV between those cases, r²SCAN+rVV10 had the right sign in 3, and was off by 0.45 eV (55%) on average. One reference was measured in supercritical CO₂, and one is our slope through two measured rates. No barrier of a metal precursor, or on a nitride, was checked. As a rough test of energies, one molecule's ligand exchanges in r²SCAN+rVV10 released this share of a whole cycle's measured heat, which includes the film's condensation: 72% for Al₂O₃.", "In 97 random steps of this kind, searched with one potential, a second search with twice the tries found a path more than 0.1 eV lower, or one with no barrier, in 16, where barriers averaged 0.9 eV. Three slower ones hadn't ended, and neither search can find a mechanism that wasn't among its routes.", "On our structures, mostly of non-metals, VASP's single points repeated 133 of r²SCAN+rVV10's barriers to 0.008 eV on average (1% of their mean size), and 159 reaction energies to 0.012 eV (1%). A finer k-mesh moved such values by under 0.01 eV on average (under 1%), and by 0.17 eV at most.", "Energies are electronic ones, extrapolated to no smearing, with no zero-point, thermal or entropy terms and no spin–orbit coupling. They hold for this slab and coverage, and the slab's size wasn't varied for this case."], "doubts": ["Some of these results are doubtful; see the notes after them."], "reacting_bonds": {"site_and_mechanism": "at an OH bonded to one Sn, with the proton of a neighbour, an OH bonded to two Sn", "bonds_to_form": ["H167–O186", "Sn181–O174"], "bonds_to_break": ["O161–H167"], "bonds_free_to_break_or_stay": ["Sn181–O186"]}, "outcome": "No barrier was found along this path. DFT followed it downhill to the reacted state. It starts 1.21 eV below the reactants apart, with the gas's nearest atom 1.4 Å from one of the surface's. That took a rough scan of the bonds' lengths out of a shallow minimum, which rose by no more than 0.01 eV. The path's largest rise is from the path's end to the products apart.", "values": [{"quantity": "barrier from the path's start to its end", "definition": "No saddle was found, in r²SCAN+rVV10. The other methods didn't test that.", "eV": {"r²SCAN+rVV10": 0.0}}, {"quantity": "largest rise", "definition": "Each method's own largest rise from one state to a later one, between the reactants and the products, among the states that it calculated. In r²SCAN+rVV10 it's from the path's end to the products apart.", "eV": {"r²SCAN+rVV10": 0.77, "HSE06-D3(BJ)": 0.63, "rev-vdW-DF2": 0.54, "RPBE": 2.0}, "agreement": "The slab's 3 methods with dispersion span 0.23 eV, or 30% of r²SCAN+rVV10's value."}, {"quantity": "adsorption energy", "definition": "The energy of the path's start less that of the reactants apart. It's negative where the gas binds, before it reacts. Only places near the reacting sites were searched.", "eV": {"r²SCAN+rVV10": -1.21, "HSE06-D3(BJ)": -1.25, "rev-vdW-DF2": -0.84, "RPBE": 2.0}, "agreement": "The slab's 3 methods with dispersion agree on the sign, and span 0.41 eV, or 34% of r²SCAN+rVV10's value. RPBE, without dispersion, has the opposite sign to r²SCAN+rVV10."}, {"quantity": "reaction energy", "definition": "The energy of the products apart less that of the reactants apart. It's negative where the step releases energy. The surface after was relaxed from this path's end, and may not be in its lowest form.", "eV": {"r²SCAN+rVV10": -0.56, "HSE06-D3(BJ)": -0.75, "rev-vdW-DF2": -0.43, "RPBE": 0.73}, "agreement": "The slab's 3 methods with dispersion agree on the sign, and span 0.32 eV, or 57% of r²SCAN+rVV10's value. RPBE, without dispersion, has the opposite sign to r²SCAN+rVV10."}, {"quantity": "reaction energy to the lowest product found", "definition": "The same equation's energy, to the lowest product of a separate search over sites and conformers, which a learned potential proposed and DFT relaxed. No path to that product was calculated. This case's series take this value. Its route or site, before it relaxed: at an OH bonded to one Sn, with that group's own hydrogen. In it O174 is bonded to Sn181 and Sn144; Sn181 is bonded to O214, O174, O200, O228 and O172.", "eV": {"r²SCAN+rVV10": -1.16, "HSE06-D3(BJ)": -1.28, "rev-vdW-DF2": -0.85, "RPBE": 0.58}, "agreement": "The slab's 3 methods with dispersion agree on the sign, and span 0.43 eV, or 37% of r²SCAN+rVV10's value. RPBE, without dispersion, has the opposite sign to r²SCAN+rVV10."}, {"quantity": "reaction energy before anything leaves", "definition": "The energy of the path's end less that of the reactants apart.", "eV": {"r²SCAN+rVV10": -1.34, "HSE06-D3(BJ)": -1.37, "rev-vdW-DF2": -0.97, "RPBE": 1.82}, "agreement": "The slab's 3 methods with dispersion agree on the sign, and span 0.40 eV, or 30% of r²SCAN+rVV10's value. RPBE, without dispersion, has the opposite sign to r²SCAN+rVV10."}, {"quantity": "desorption energy of what leaves", "definition": "The energy of the products apart less that of the path's end. It includes the surface's relaxation afterwards, and no barrier to it was searched for.", "eV": {"r²SCAN+rVV10": 0.77, "HSE06-D3(BJ)": 0.63, "rev-vdW-DF2": 0.54, "RPBE": -1.08}, "agreement": "The slab's 3 methods with dispersion agree on the sign, and span 0.23 eV, or 30% of r²SCAN+rVV10's value. RPBE, without dispersion, has the opposite sign to r²SCAN+rVV10."}], "notes": ["DFT's first path had no barrier, and ended on the surface, before anything left, at -1.34 eV from the reactants apart in r²SCAN+rVV10. It then tried the proposed paths whose products the potential put lower. That gave a path whose saddles and end reach -0.97 eV, and whose last energy, with any further reactions, is -0.56 eV. It was less sound or not clearly better, so this record gives the first. The first's last energy is -0.56 eV."], "states": {"about": "All of these are r²SCAN+rVV10's, unless a key names another method. An atom's number is its place in the cell, and a bonded neighbour is any atom within about 1.3 times the sum of the covalent radii, which at a saddle can be a mere contact. Energies count from the surface before the step, with any arriving gas far away. Stiff vibrations are the harmonic ones above 1300 cm⁻¹, of the atoms around the reacting bonds alone. A slab's gap and edges are those of the whole thin slab at its k-points, surface states and underside included, so they aren't the material's own. Where a molecule has no bound empty level, its LUMO is a state of its box. The dipole is the whole cell's, and is positive where its positive end is on top.", "in_order": [{"state": "the surface before the step", "is": "a minimum", "lengths_Å": {"O161–H167": 1.0}, "stiff_vibrations_per_cm": [3002, 3734], "bonded_neighbours_Å": {"O161": "H167 1.00, Sn150 2.10, Sn147 2.11", "H167": "O161 1.00", "O174": "H175 0.97, Sn144 2.02"}, "bader_charges_e": {"O161": -1.27, "H167": 0.64, "O174": -1.24}, "gap_eV": {"r²SCAN+rVV10": 2.29, "HSE06-D3(BJ)": 3.39}, "band_edges_from_the_vacuum_eV": {"r²SCAN+rVV10": {"highest_filled": -7.49, "lowest_empty": -5.2}, "HSE06-D3(BJ)": {"highest_filled": -8.39, "lowest_empty": -5.0}}, "dipole_e_Å": -0.01}, {"state": "the arriving gas", "is": "a molecule of SnC₁₆H₃₆O₄", "lengths_Å": {"Sn181–O186": 1.96}, "bonded_neighbours_Å": {"Sn181": "O200 1.96, O214 1.96, O186 1.96, O228 1.96", "O186": "C183 1.44, Sn181 1.96"}, "bader_charges_e": {"Sn181": 2.42, "O186": -1.17}, "homo_lumo_gap_eV": {"r²SCAN+rVV10": 4.74, "HSE06-D3(BJ)": 5.9}}, {"state": "the path's start", "is": "a minimum", "energy_eV": -1.21, "lengths_Å": {"H167–O186": 1.39, "Sn181–O174": 2.16, "O161–H167": 1.09, "Sn181–O186": 2.08}, "stiff_vibrations_per_cm": [1327, 1659, 3488], "bonded_neighbours_Å": {"O161": "H167 1.09, Sn147 2.05, Sn150 2.07", "H167": "O161 1.09", "O174": "H175 0.98, Sn144 2.10, Sn181 2.16", "Sn181": "O214 1.96, O228 1.98, O200 2.02, O186 2.08, O174 2.16", "O186": "C183 1.47, Sn181 2.08"}, "bader_charges_e": {"O161": -1.31, "H167": 0.66, "O174": -1.26, "Sn181": 2.52, "O186": -1.18, "sum over the atoms from the gas": 0.04}, "gap_eV": {"r²SCAN+rVV10": 0.95, "HSE06-D3(BJ)": 1.91}, "dipole_e_Å": 0.06}, {"state": "the path's end", "is": "a minimum", "energy_eV": -1.34, "lengths_Å": {"H167–O186": 1.01, "Sn181–O174": 2.09, "O161–H167": 1.62, "Sn181–O186": 2.22}, "stiff_vibrations_per_cm": [1417, 2844, 3395], "bonded_neighbours_Å": {"O161": "Sn147 2.01, Sn150 2.02", "H167": "O186 1.01", "O174": "H175 0.99, Sn181 2.09, Sn144 2.14", "Sn181": "O214 1.96, O228 1.97, O200 2.01, O174 2.09, O186 2.22", "O186": "H167 1.01, C183 1.49, Sn181 2.22"}, "bader_charges_e": {"O161": -1.28, "H167": 0.66, "O174": -1.26, "Sn181": 2.52, "O186": -1.2}, "gap_eV": {"r²SCAN+rVV10": 1.54, "HSE06-D3(BJ)": 2.53}, "dipole_e_Å": 0.4}, {"state": "the surface after the step", "is": "a minimum", "lengths_Å": {"Sn181–O174": 2.01}, "stiff_vibrations_per_cm": [1375, 2954], "bonded_neighbours_Å": {"O161": "Sn147 1.99, Sn150 1.99", "O174": "H175 1.01, Sn181 2.01, Sn144 2.17", "Sn181": "O214 1.94, O228 1.95, O200 1.95, O174 2.01"}, "bader_charges_e": {"O161": -1.24, "O174": -1.28, "Sn181": 2.44}, "gap_eV": {"r²SCAN+rVV10": 2.0, "HSE06-D3(BJ)": 3.06}, "band_edges_from_the_vacuum_eV": {"r²SCAN+rVV10": {"highest_filled": -6.25, "lowest_empty": -4.24}, "HSE06-D3(BJ)": {"highest_filled": -7.12, "lowest_empty": -4.06}}, "dipole_e_Å": 0.67}, {"state": "the leaving gas", "is": "a molecule of C₄H₁₀O", "lengths_Å": {"H167–O186": 0.96}, "stiff_vibrations_per_cm": [1331, 3797], "bonded_neighbours_Å": {"H167": "O186 0.96", "O186": "H167 0.96, C183 1.44"}, "bader_charges_e": {"H167": 0.55, "O186": -1.11}, "homo_lumo_gap_eV": {"r²SCAN+rVV10": 6.23, "HSE06-D3(BJ)": 6.82}}]}, "structures": {"about": "Positions in Å of the reacting groups and the atoms that hold them, with the vacuum along +z. The slab is periodic in its plane, so two bonded atoms may be printed a cell apart. The minima and saddles are r²SCAN+rVV10's.", "the path's start": "Sn144 5.91 8.30 18.54; Sn147 2.69 10.14 18.45; Sn150 5.28 11.95 18.48; O161 3.99 10.99 19.79; H167 4.03 10.62 20.81; O174 5.60 8.44 20.61; H175 4.71 8.04 20.72; Sn181 5.91 9.24 22.59; C182 3.36 10.55 24.39; C183 2.91 10.20 22.97; C184 2.13 8.90 23.03; C185 2.06 11.33 22.40; O186 4.06 10.04 22.07; H187 2.47 10.65 25.02; H188 3.92 11.47 24.43; H189 3.97 9.75 24.81; H190 1.61 8.70 22.10; H191 2.81 8.08 23.26; H192 1.38 8.96 23.83; H193 1.19 11.50 23.05; H194 1.68 11.07 21.41; H195 2.63 12.25 22.33; C196 8.63 8.88 24.51; C197 8.95 8.55 23.05; C198 9.33 7.08 22.92; C199 10.12 9.41 22.59; O200 7.84 8.80 22.16; H201 8.49 9.95 24.65; H202 9.44 8.53 25.15; H203 7.71 8.38 24.83; H204 10.30 6.89 23.39; H205 9.41 6.82 21.86; H206 8.59 6.43 23.38; H207 10.99 9.22 23.22; H208 10.40 9.17 21.56; H209 9.88 10.47 22.66; C210 5.87 5.82 22.48; C211 5.30 6.39 23.78; C212 6.17 6.02 24.98; C213 3.90 5.83 24.00; O214 5.18 7.82 23.74; H215 6.81 6.30 22.21; H216 5.17 5.95 21.66; H217 6.06 4.75 22.59; H218 6.18 4.94 25.12; H219 7.20 6.36 24.85; H220 5.77 6.48 25.88; H221 3.44 6.28 24.89; H222 3.94 4.75 24.14; H223 3.26 6.04 23.14; C224 6.45 12.68 25.14; C225 6.57 12.18 23.70; C226 7.99 12.46 23.20; C227 5.56 12.91 22.81; O228 6.34 10.77 23.77; H229 7.18 12.17 25.77; H230 5.46 12.48 25.54; H231 6.64 13.75 25.19; H232 8.14 12.03 22.20; H233 8.17 13.54 23.14; H234 8.72 12.03 23.87; H235 4.56 12.89 23.24; H236 5.51 12.45 21.82; H237 5.86 13.95 22.68", "the path's end": "Sn144 5.91 8.30 18.52; Sn147 2.72 10.16 18.47; Sn150 5.25 11.93 18.52; O161 4.00 10.98 19.79; H167 3.85 10.36 21.28; O174 5.57 8.39 20.63; H175 4.69 7.95 20.72; Sn181 5.93 9.08 22.57; C182 3.17 10.33 24.43; C183 2.70 10.00 23.03; C184 1.96 8.67 23.06; C185 1.85 11.11 22.44; O186 3.89 9.83 22.14; H187 2.29 10.42 25.07; H188 3.71 11.27 24.46; H189 3.81 9.55 24.83; H190 1.42 8.48 22.13; H191 2.68 7.87 23.25; H192 1.24 8.68 23.87; H193 0.98 11.27 23.08; H194 1.49 10.86 21.44; H195 2.41 12.05 22.39; C196 8.57 8.83 24.56; C197 8.96 8.50 23.12; C198 9.40 7.05 23.00; C199 10.10 9.41 22.68; O200 7.86 8.70 22.19; H201 8.37 9.89 24.68; H202 9.38 8.54 25.23; H203 7.67 8.29 24.86; H204 10.34 6.89 23.54; H205 9.55 6.80 21.95; H206 8.66 6.37 23.41; H207 10.95 9.29 23.36; H208 10.44 9.17 21.67; H209 9.80 10.46 22.71; C210 5.91 5.71 22.45; C211 5.29 6.26 23.73; C212 6.15 5.92 24.95; C213 3.90 5.66 23.93; O214 5.12 7.69 23.69; H215 6.85 6.21 22.21; H216 5.23 5.84 21.61; H217 6.11 4.65 22.56; H218 6.18 4.84 25.10; H219 7.17 6.28 24.84; H220 5.72 6.38 25.85; H221 3.41 6.10 24.80; H222 3.98 4.58 24.08; H223 3.28 5.84 23.05; C224 6.21 12.58 25.07; C225 6.38 12.05 23.65; C226 7.80 12.34 23.17; C227 5.36 12.71 22.72; O228 6.16 10.63 23.76; H229 6.93 12.10 25.73; H230 5.21 12.39 25.45; H231 6.39 13.66 25.09; H232 8.00 11.86 22.21; H233 7.94 13.42 23.05; H234 8.53 11.98 23.90; H235 4.36 12.65 23.13; H236 5.36 12.23 21.74; H237 5.62 13.76 22.57"}, "notes_on_the_results": {"doubts": ["In the path's start the molecule comes within 2.2 Å of its periodic image, so the values are those of a crowded layer.", "This path's product lies 0.6 eV above the lowest that was found in r²SCAN+rVV10, so the rise to it is this path's alone, and the step's may be far lower."]}, "run_times": ["search for the step's paths with the learned potential PET-MAD and D3(BJ) (237 atoms): 13,456 s on 16 vCPUs (Intel Xeon).", "first guesses at the step's saddles with the learned potential PET-MAD and D3(BJ) (237 atoms): 1,965 s on 16 vCPUs (AMD EPYC).", "searches for saddles and their ends with a learned potential, and not DFT, 3 runs (237 atoms): 30 to 621 s each on one shared H100.", "turning groups about their bonds, with no energies: 5 s on 4 vCPUs (Intel Xeon).", "relaxations with a learned potential, and not DFT, 2 runs (222 to 237 atoms): 23 to 79 s each on one shared H100.", "checks of the proposed structures with the learned potential PET-MAD and D3(BJ), 2 runs (237 atoms): 116 to 648 s each on 8 vCPUs (AMD EPYC, Intel Xeon).", "r²SCAN+rVV10 relaxation in our DFT code, with the learned potential PET-MAD choosing the steps, 11 runs (180 to 237 atoms): 66 to 1,110 s each on 16 vCPUs (AMD EPYC, Intel Xeon).", "r²SCAN+rVV10 single point in our DFT code, with a search for lower electronic states, 16 runs (180 to 237 atoms): 106 to 354 s each on 16 vCPUs (AMD EPYC, Intel Xeon, Intel Xeon 6975P-C, Intel Xeon Platinum 8375C).", "r²SCAN+rVV10 relaxation of a molecule in our DFT code, with the learned potential PET-MAD choosing the steps (57 atoms): 35 s on 16 vCPUs (AMD EPYC).", "r²SCAN+rVV10 single point of a molecule in our DFT code, with a search for lower electronic states (57 atoms): 79 s on 16 vCPUs (Intel Xeon 6975P-C).", "r²SCAN+rVV10 search for saddles and their ends in our DFT code, with the learned potential PET-MAD choosing the steps, 2 runs (237 atoms): 6,870 to 14,583 s each on 16 vCPUs (Intel Xeon).", "search for the lowest product with the learned potential PET-MAD and D3(BJ) (237 atoms): 1,594 s on 16 vCPUs (AMD EPYC).", "r²SCAN+rVV10 relaxation of a molecule in our DFT code, with the learned potential PET-MAD choosing the steps, 3 runs (15 atoms): 28 to 36 s each on 8 vCPUs (AMD EPYC, Intel Xeon).", "r²SCAN+rVV10 single point of a molecule in our DFT code, with a search for lower electronic states, 3 runs (15 atoms): 38 to 41 s each on 8 vCPUs (AMD EPYC 9755, Intel Xeon).", "rev-vdW-DF2 single point in our DFT code, with a search for lower electronic states, 2 runs (180 to 222 atoms): 101 to 148 s each on 16 vCPUs (AMD EPYC, Intel Xeon 6975P-C).", "RPBE single point in our DFT code, with a search for lower electronic states, 2 runs (180 to 222 atoms): 91 to 181 s each on 16 vCPUs (AMD EPYC, Intel Xeon Platinum 8375C).", "HSE06-D3(BJ) single point in our DFT code, with a search for lower electronic states (222 atoms): 24 s on one H100.", "rev-vdW-DF2 single point of a molecule in our DFT code, with a search for lower electronic states (57 atoms): 47 s on 16 vCPUs (Intel Xeon 6975P-C).", "RPBE single point of a molecule in our DFT code, with a search for lower electronic states (57 atoms): 62 s on 16 vCPUs (Intel Xeon).", "HSE06-D3(BJ) single point of a molecule in our DFT code, with a search for lower electronic states (57 atoms): 15 s on one H100.", "rev-vdW-DF2 single point of a molecule in our DFT code, with a search for lower electronic states (15 atoms): 30 s on 8 vCPUs (Intel Xeon).", "RPBE single point of a molecule in our DFT code, with a search for lower electronic states (15 atoms): 33 s on 8 vCPUs (Intel Xeon).", "HSE06-D3(BJ) single point of a molecule in our DFT code, with a search for lower electronic states (15 atoms): 41 s on 8 vCPUs (Intel Xeon).", "HSE06-D3(BJ) single point in our DFT code, with a search for lower electronic states (180 atoms): 17 s on one H200.", "rev-vdW-DF2 single points on 3 structures in our DFT code, with a search for lower electronic states (237 atoms): 543 s on 16 vCPUs (Intel Xeon).", "RPBE single points on 3 structures in our DFT code, with a search for lower electronic states (237 atoms): 328 s on 16 vCPUs (Intel Xeon).", "HSE06-D3(BJ) single points on 3 structures in our DFT code, with a search for lower electronic states (237 atoms): 59 s on one H100.", "r²SCAN+rVV10 force constants by finite differences in our DFT code, 9 runs (57 to 237 atoms): 494 to 2,891 s each on 16 vCPUs (AMD EPYC, Intel Xeon, Intel Xeon 6975P-C).", "r²SCAN+rVV10 force constants by finite differences in our DFT code (15 atoms): 110 s on 8 vCPUs (Intel Xeon).", "rev-vdW-DF2 single points on 4 structures in our DFT code, with a search for lower electronic states (237 atoms): 524 s on 16 vCPUs (Intel Xeon 6975P-C).", "RPBE single points on 4 structures in our DFT code, with a search for lower electronic states (237 atoms): 473 s on 16 vCPUs (AMD EPYC 9755).", "HSE06-D3(BJ) single points on 4 structures in our DFT code, with a search for lower electronic states (237 atoms): 80 s on one H100."]}